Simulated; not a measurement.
{"formula": "YHfCoAs2", "space_group": "P6_3mc", "property": "effective masses", "method": {"name": "r²SCAN without spin–orbit coupling or phonons, as the bare bands' conductivity masses, averaged over each edge's carriers at 300 K", "program": "The DFT code and BoltzTraP2 26.3.1", "known_error": "We have no test on the edges of a gap that may lie between d levels, whose masses depend strongly on the functional."}, "notes": ["A carrier's mass is the harmonic mean over directions.", "The distance to the next band is the least at one k-point, among the states within 0.1 eV of the edge.", "Coordinates of k are in the reciprocal axes of the conventional cell.", "The remaining notes are on the crystal's structure and ground state.", "r²SCAN puts the magnetic metals Cr, Fe and Co too low in energy beside many of their compounds, so one that has been made can seem unstable, most of all where that element is among its competing phases."], "caution": "Some of these results are doubtful; see the notes after them.", "values": {"electron_mass_mₑ": 0.54, "electron_masses_by_direction_mₑ": {"in the ab plane": 0.5, "along c": 0.66}, "electron_density_of_states_mass_mₑ": 2.3, "effective_density_of_conduction_states_at_300_K_per_cm3": 9e+19, "conduction_bottom_at": "near k = (0.07, 0.07, 0)", "distance_to_the_next_conduction_band_eV": 0.06, "hole_mass_mₑ": 0.44, "hole_masses_by_direction_mₑ": {"in the ab plane": 0.43, "along c": 0.46}, "hole_density_of_states_mass_mₑ": 1.4, "effective_density_of_valence_states_at_300_K_per_cm3": 4.3e+19, "valence_top_at": "near k = (0.07, 0.07, 0)", "distance_to_the_next_valence_band_eV": 0.23}, "structure": {"cell": {"a": 4.037, "c": 13.252}, "sites": [["Y", "2b", "1/3", "2/3", 0], ["Hf", "2b", "1/3", "2/3", 0.2605], ["Co", "2a", 0, 0, 0.1797], ["As", "2a", 0, 0, 0.366], ["As", "2b", "1/3", "2/3", 0.6299]], "relaxed_in": "r²SCAN", "starting_structure": "a calculated one, made by putting other elements into a structure from the Materials Project or the Crystallography Open Database and relaxing it with the learned potential PET-OMat"}, "ground_state": {"method": "r²SCAN", "program": "dft", "energy_above_hull_meV_per_atom": 41, "magnetic_order": "none"}, "notes_on_the_results": {"notes": ["The gap of these bands, 0.14 eV, is well under HSE06's with spin–orbit coupling, 0.24, but HSE06 can overstate the gaps of such compounds, so either may be the nearer.", "The remaining notes are on the crystal's structure and ground state.", "In r²SCAN, a gap as narrow as this crystal's is often half the real one, or less."]}, "run_times": {"this_property": ["r²SCAN single point with band energies, 3 runs (10 atoms, 192 k-points): from 14 s (bands at 2 k-points) to 29 s (bands at 72 k-points) on 4 vCPUs (AMD EPYC), summing to 62 s.", "r²SCAN single point with band energies, 4 runs (10 atoms, 192 k-points): from 17 s (bands at 162 k-points) to 34 s (bands at 320 k-points) on 16 vCPUs (AMD EPYC), summing to 94 s.", "BoltzTraP2, band interpolation and Boltzmann transport (10 atoms, 6 bands, 394 irreducible k-points): 44 s on 4 vCPUs (AMD EPYC).", "Together these used 32 vCPU-minutes."]}}